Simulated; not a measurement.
{"formula": "Ba2SrZr2O7", "space_group": "I4/mmm", "property": "effective masses", "method": {"name": "r²SCAN without spin–orbit coupling or phonons, as the bare bands' conductivity masses, averaged over each edge's carriers at 300 K", "program": "The DFT code and BoltzTraP2 26.3.1", "known_error": "We have no test on bands as narrow as its holes', whose masses depend strongly on the functional, and whose real carriers often hop as small polarons, while in our tests the electrons' masses of 12 semiconductors were 8% off HSE06's."}, "notes": ["A carrier's mass is the harmonic mean over directions.", "The distance to the next band is the least at one k-point, among the states within 0.1 eV of the edge.", "Values are capped at 50 mₑ. A heavier mass is only rough, and the interpolation's noise can make it far too light.", "Coordinates of k are in the reciprocal axes of the conventional cell.", "The remaining notes are on the crystal's structure and ground state.", "The gap in r²SCAN is typically 20 to 30% too narrow, by our tests."], "structure": {"cell": {"a": 4.175, "c": 21.731}, "sites": [["Ba", "4e", 0, 0, 0.1855], ["Sr", "2a", 0, 0, 0], ["Zr", "4e", 0, 0, 0.4044], ["O", "2b", 0, 0, 0.5], ["O", "4e", 0, 0, 0.3072], ["O", "8g", 0, 0.5, 0.0933]], "relaxed_in": "r²SCAN", "starting_structure": "a calculated one from the Alexandria database"}, "values": {"electron_mass_mₑ": 0.57, "electron_masses_by_direction_mₑ": {"in the ab plane": 0.38, "along c": "over 50"}, "electron_density_of_states_mass_mₑ": 1.1, "effective_density_of_conduction_states_at_300_K_per_cm3": 3e+19, "conduction_bottom_at": "Γ", "distance_to_the_next_conduction_band_eV": 0.13, "hole_mass_mₑ": 3.8, "hole_masses_by_direction_mₑ": {"in the ab plane": 4.0, "along c": 3.6}, "hole_density_of_states_mass_mₑ": 7.2, "effective_density_of_valence_states_at_300_K_per_cm3": 4.8e+20, "valence_top_at": "zone-boundary point k = (0.5, 0.5, 0)", "distance_to_the_next_valence_band_eV": 0.0}, "ground_state": {"method": "r²SCAN", "program": "dft", "energy_above_hull_meV_per_atom": 42, "magnetic_order": "none"}, "notes_on_the_results": {"notes": ["Electrons, whose edge lies at Γ: 0.38 mₑ in the ab plane and 100 along c, with a harmonic mean of 0.57. Their density-of-states mass, with all bands and valleys, is 1.14 mₑ. At the edge's own wavevector, the next band lies 0.19 eV higher. Among the states within 0.1 eV of the edge, that vertical distance falls to about 0.13 eV."]}, "run_times": {"this_property": ["r²SCAN single point with band energies (12 atoms, 64 k-points, bands at 40 k-points): 18 s on 4 vCPUs (AMD EPYC).", "r²SCAN single point with band energies, 5 runs (12 atoms, 64 k-points): from 12 s (bands at 149 k-points) to 17 s (bands at 258 k-points) on 16 vCPUs (AMD EPYC), summing to 71 s.", "BoltzTraP2, band interpolation and Boltzmann transport (12 atoms, 12 bands, 625 irreducible k-points): 25 s on 4 vCPUs (AMD EPYC).", "Together these used 22 vCPU-minutes."]}}